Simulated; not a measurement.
{"formula": "Pb2ZrTiO6", "space_group": "P4mm", "property": "point defect", "of": {"defect": "Al on Ti's site"}, "method": {"name": "r²SCAN supercell at one k-point, searched from several starting structures in PBEsol, relaxed in VASP, given its energies by single points in our DFT code, corrected for its size, and set against HSE06's band edges", "program": "VASP 6.6.1 for the supercells' structures, with our DFT code for their energies, our DFT code for the band edges and the permittivity, and pydefect 0.10.1 for the correction", "known_error": "Twenty-four acceptors' levels were 0.26 eV from measured ones on average, and mostly too deep, and localised holes were up to 0.8 eV too deep; formation energies were 0.5 eV off for Schottky and Frenkel pairs, nearly all in halides, and a like calculation of neutral oxygen vacancies was 0.8 eV off. All those tests but the oxygen vacancies' had VASP's energies for the supercells, and not our DFT code's. The cells weren't relaxed again in our DFT code, which would usually change the energies only slightly. A capture's relaxation and emission peak are more sensitive to that."}, "notes": ["Charges from +3 to −1 were calculated, in a supercell of 80 atoms whose images lie 11.3 Å apart. There, at one mean-value k-point, away from Γ, VASP relaxed 16 defect structures with PBEsol, and then, with r²SCAN, the best at each charge that the defect held. A relaxation stops, often at its first step in the second functional, once it is predicted to gain under 4 meV more in the first or 8 meV in the second, and that gain is counted. One that runs out of steps may have up to 50 meV left. The size correction (after Kumagai and Oba) uses a static permittivity of 20 to 161 by axis.", "The remaining notes are on the crystal's structure and ground state.", "The gap in r²SCAN is typically 20 to 30% too narrow, by our tests.", "With spin–orbit coupling a gap in r²SCAN is usually too narrow, so it needn't be nearer the real one than the gap without."], "caution": "Some of these results are doubtful; see the notes after them.", "values": {"host_band_gap_eV": 3.47, "stable_charges": [1, 0, -1], "further_charges_may_be_stable": true, "transition_levels": [{"charges": "+1/0", "above_valence_band_eV": null, "below_conduction_band_eV": null}, {"charges": "0/-1", "above_valence_band_eV": 0.41, "below_conduction_band_eV": 3.07, "kind": "hole localised at the defect"}], "formation_energy_with_fermi_level_at_valence_band_top_eV": {"+1": null, "0": 1.59, "-1": 1.99}, "formation_energy_with_fermi_level_in_mid_gap_eV": 0.26, "growth_for_these_energies": {"favours_the_defect": "most", "chemical_potentials_from_elements_at_0_K_eV": {"Al": -6.62, "Ti": -8.03}, "in_equilibrium_with": ["the phases into which the crystal would decompose, in its place", "O₂ gas at 1000 K and 1 bar", "solid PbO from the Materials Project", "solid ZrO₂ from the Materials Project", "solid Al₂O₃ from the Materials Project"]}, "unpaired_electrons": {"+1": null, "0": 1, "-1": 0}, "capture_of_a_carrier": {"charge_before": 0, "captures": "electron", "zero_phonon_line_eV": 3.07, "relaxation_energy_eV": 1.14, "mean_phonon_energy_meV": 40, "huang_rhys_factor": 28.9, "classical_barrier_to_nonradiative_capture_eV": 0.81, "emission_peak_if_radiative_eV": 1.92, "emission_width_at_300_K_eV": 0.62}}, "structure": {"cell": {"a": 5.646, "c": 4.324}, "sites": [["Pb", "2c", 0.5, 0, 0], ["Zr", "1a", 0, 0, 0.4384], ["Ti", "1b", 0.5, 0.5, 0.4486], ["O", "1a", 0, 0, 0.8948], ["O", "1b", 0.5, 0.5, 0.8516], ["O", "4d", 0.2584, 0.2584, 0.3537]], "relaxed_in": "r²SCAN", "starting_structure": "a calculated one from the Materials Project"}, "ground_state": {"method": "r²SCAN", "program": "our DFT code", "energy_above_hull_meV_per_atom": 21, "magnetic_order": "none"}, "notes_on_the_results": {"notes": ["Aligned by the mean electrostatic potential, HSE06's valence-band top lies 0.41 eV below r²SCAN's, and its conduction-band bottom 0.27 eV above r²SCAN's, whose gap is 2.79 eV with the supercell's settings. These values leave out spin–orbit coupling, which narrows the ground state's gap by 0.18 eV. Unless it is said below, a deep level stays put while those edges move, so its depth changes by that edge's shift.", "The formation energies and levels are from single points in our DFT code with r²SCAN, at the same k-point, on the structures that VASP relaxed: the perfect cell's and the defect's at charges of +3, +2, +1, 0 and −1, and also as the trapped hole distorts it. The elements' energies are our DFT code's too, as the chemical potentials are. The structures, the spins, the orbitals that decide which states count and the relaxation that follows a capture are VASP's. So are r²SCAN's own gap and band edges above, and the energy by which the perfect crystal traps a carrier, which therefore compares only roughly with the energies here.", "The level (+1/0) isn't settled, since if the localised hole comes out too deep, it comes out too near the valence band. At the level (0/−1) the hole is localised on a single O (one with 1 Al, 2 Pb and 1 Ti neighbours). Its energy is taken from the orbital that it empties, in the distorted cell with that orbital filled, since r²SCAN would spread it out, and moves with the valence-band top from r²SCAN to HSE06.", "At a charge of −1, it has 5 O at 1.81 to 1.92 Å, where Ti had 5 O at 1.74 to 1.97 Å. At a charge of +1, it has 6 O at 1.82 to 1.96 Å, where Ti had 5 O at 1.74 to 1.97 Å, and lies 0.6 Å off the site, and one O atom has moved 1.3 Å off its site. At a charge of 0 the defect has the localised hole. 75% of its orbital is on one O. The O's bond to Al, of 1.81 Å, lengthens by 0.05 Å, its 2 bonds to Pb, of 2.42 Å, lengthen by between 0.33 and 0.49 Å, and its bond to Ti, of 2.58 Å, lengthens by 0.11 Å. The O moves 0.28 Å relative to those neighbours.", "These energies put the crystal 21 meV per atom above its competing phases of other formulas, which is within the functional's error, so it is taken as level with them, which narrows the chemical potentials' range or fixes them.", "At a charge of 0 the defect can capture an electron from the conduction-band bottom, which frees 3.07 eV. The atoms then move, by 7.0 amu^½ Å in mass-weighted distance, and give 1.14 eV to phonons, so the emission peaks at 1.92 eV. Of that relaxation, 0.32 eV is the correction for the cell's size, mostly for the ions' polarisation beyond it. The motion and its forces are only those within the cell. By the forces that set off that motion, the phonons' mean energy is 40 meV, and so the Huang–Rhys factor is 29. That makes the band 0.50 eV wide at half its height in the cold, and 0.62 eV at 300 K. The two states' parabolas cross 0.81 eV up, which is the classical barrier to capture without light. Any error in HSE06's gap passes into these energies. Stiff modes rule the phonons' mean energy, so the Huang–Rhys factor is a lower bound. The electron is taken from its band's edge, though by this method it first traps itself in this crystal, by 0.32 eV, which would lower the zero-phonon line by as much. In our tests in GaN, this method's emission peaks were 0.15 to 0.9 eV too low.", "A state at a charge of +2 isn't counted, since this method can't put a further, loosely held hole on the same footing as the trapped first one.", "O₂ is taken as no richer than at 1000 K and 1 bar, and all else is at 0 K. With the Fermi level less than 1.48 eV below the conduction-band bottom its energy is below zero, so it would form until it had pushed the Fermi level back.", "The charge 0 is stable by only 0.02 eV, which is within this method's error, so it may not be stable at all. This Al has no valence electron left to give once the defect's charge is −1, so at +1 the further holes are on the host's atoms, some of which may have formed a new bond. Only the nearest neighbours are listed, so longer bonds may be left out. In such a compound of Pb and Ti, HSE06's gap may be too wide as well as too narrow, and the levels' depths err with it. The edges' error also passes into the formation energies of charged states, and of those with a shallow or localised carrier.", "With two or more holes, this defect may have a lower structure than the search found, since two O atoms can then bond, and not every pair was tried. So the values that this is likeliest to change aren't given, and the others are for the structures that were found."]}, "run_times": {"this_property": ["Our DFT code, r²SCAN single point, 8 runs: from 4 s (10 atoms, 72 k-points) to 3.0 min (80 atoms, 1 k-point, spin-polarised) on 4 vCPUs, summing to 13 min.", "Our DFT code, HSE06 single point with band energies (10 atoms, 64 k-points, bands at 2 k-points): 24 s on 16 vCPUs (Intel Xeon 6975P-C).", "Our DFT code, r²SCAN single point with band energies, 2 runs (10 atoms, 175 k-points): 6 s (bands at 4 k-points) and 25 s (bands at 18 k-points) on 4 vCPUs.", "Our DFT code, r²SCAN DFPT Γ-point phonons, permittivity and Born charges with their ground state (10 atoms, 72 k-points, further k-points of its own for the field's response): 61 s on 4 vCPUs (Intel Xeon 6975P-C).", "Our DFT code, r²SCAN DFPT Γ-point phonons with their ground state (10 atoms, 250 k-points): 62 s on 4 vCPUs (Intel Xeon 6975P-C).", "pydefect, finite-size charge corrections, 25 runs: 2 to 4 s each on 4 vCPUs (AMD EPYC), summing to 77 s.", "Its runs, timed or not, include those on the perfect crystal, and any on an element, but not those behind its hull of competing phases."]}}